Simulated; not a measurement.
{"compound": "Sc(C13H28N3)(C5H5)2", "formula": "C23H38N3Sc", "g_per_mol": 401.5, "ligands_with_charges_guessed_from_their_bond_lengths": {"C13H28N3": "CC(C)N=C([N-]C(C)C)N(C(C)C)C(C)C, bound by 2 N in the start", "C5H5": "c1cc[cH-]c1, bound by 5 C in the start"}, "crystal": "This packing is hypothetical. The start is the measured structure of Y(C13H28N3)(C5H5)2 (at 293 K, 2004, doi:10.1021/om049866u; COD 4063067), with its Y replaced by Sc. A real crystal of the compound, if there is one, may pack or join in another way, which would probably make it less volatile. As it's used here, it's in P2_1/c and is made of molecules, with 4 C23H38N3Sc in a primitive cell.", "method": "Plane-wave PAW DFT in VASP 6.6.1, at 520 eV, without spin–orbit coupling. rev-vdW-DF2 relaxed the crystal, with its cell and in its starting symmetry unless a mode at Γ proved clearly unstable, and the free molecule. r²SCAN-D4, r²SCAN+rVV10 and, in all but the dearest crystals, PBE0-D4 are single points on those structures. The compound is taken to stay this crystal and to evaporate whole: melting, other crystal forms, the loss of a ligand and decomposition weren't calculated, so a value doesn't show that it can be sublimed. Each molecule is in a cube that keeps it over 9 Å from its images, with a dipole correction. The crystal's k-mesh is 2×2×1 for its energies, in a primitive cell of 8.8×9.0×29.1 Å, and repeats over at least 10.5 Å for its relaxation. PBE0's exact exchange is cut off at 7 Å in both phases. No larger or smaller molecule was tried in the vapour. Its vibrations weren't calculated, so it has no vapour pressure, and the crystal's stability is untested.", "known_errors": ["In a check against measurements, rev-vdW-DF2 met our marks for enthalpies and temperatures, but missed our mark for changes between like compounds. They're mostly halides, carbonyls, cyclopentadienyls and β-diketonates, with no amide or alkoxide. Some vibrations, single points and gases' shapes were redone after its first scores.", "On 69 measured crystals the enthalpy's mean error was 13% in rev-vdW-DF2, 13% in r²SCAN-D4, 19% in r²SCAN+rVV10 and 11% in PBE0-D4, with biases of +8%, +3%, +17% and +3%. Part of that is the measurements', as two of one compound differ by 13% on average, in the 39 that have several. In rev-vdW-DF2 the change between 92 like pairs was off by 14 kJ/mol (81% of its mean size), with the right sign in 40 of the 53 changes of 10 kJ/mol or more.", "On 29, the kelvins at which a measured pressure is reached were off by 8%, 12%, 8% and 12%, in that order of methods, and the pressures by a mean 1.0, 1.6, 1.0 and 1.7 powers of ten. For the 16 metal-organics, hypothetical packings included, log10 of the calculated pressure over the measured one averaged +1.2, +1.9, +0.1 and +2.4, and 9 M(acac)3's entropies of sublimation were 12 to 20% too high, which r²SCAN+rVV10's high enthalpies offset.", "Hypothetical packings were off by 24% in 25 enthalpies and 15% in 6 temperatures, in rev-vdW-DF2. The worst temperature, ZrBr4's, was off by -44%.", "A second DFT program, our DFT code, repeated 44 early crystals' static energies on the same structures. It differed by a mean 1.5% in r²SCAN+rVV10, but was always lower in rev-vdW-DF2: by 4 to 7% for compounds with carbon, and by up to 18% for halides.", "In small crystals, 680 eV (six tested) or finer grids (five) moved the static energies by 0.6% at most. Another 3 Å on the least vacuum and the mesh's least repeat (eleven) moved them by up to 0.3%, or 2% in SbI3. A larger cell for the vibrations moved six crystals' entropies by up to 1.6%, and their lowest optical modes by up to 7%, but in 39 whose first cell had forces of over 0.04 eV/Å it moved the entropy by up to 6%, and in 17 of those a low mode by 10 to 58%. ", "For a random 30 early molecules of over 35 atoms, a longer search of the gas's shapes, from another seed, gained at most 0.6 kJ/mol (0.3% of the static energy). "], "spin": {"net_unpaired_electrons": "0", "about": "No other spin of the crystal's own molecule was calculated."}, "sublimation": [{"change": "Sc(C13H28N3)(C5H5)2, crystal → Sc(C13H28N3)(C5H5)2, gas", "static_energy_kJ_per_mol": {"rev-vdW-DF2": 143.1, "r²SCAN-D4": 123.7, "r²SCAN+rVV10": 147.1, "PBE0-D4": 117.4, "range": "29.7 kJ/mol, 22% of their mean size"}, "enthalpy_at_298_K_kJ_per_mol_guessed_as_2RT_less": {"rev-vdW-DF2": 138.2, "r²SCAN-D4": 118.8, "r²SCAN+rVV10": 142.1, "PBE0-D4": 112.4, "range": "29.7 kJ/mol, 23% of their mean size"}}], "parts_of_the_first_static_energy_kJ_per_mol": {"parting_the_rigid_molecules_in_rev-vdW-DF2": 147.8, "their_relaxing_in_the_gas_in_rev-vdW-DF2": -4.6, "the_D4_term_of_r²SCAN-D4": 86.1, "the_D4_term_of_PBE0-D4": 134.5}, "in_rev-vdW-DF2": {"mean_bonds_Å": {"relaxed_crystal": {"Sc–N": 2.204, "Sc–C": 2.518}, "gas": {"Sc–N": 2.214, "Sc–C": 2.515}}, "crystal": {"density_g_per_cm3": 1.222, "short_contacts_between_molecules_Å": {"C···H": 2.66, "H···H": 2.16, "C···C": 3.55}, "space_group": "P2_1/c", "hall_symbol": "-P 2ybc", "cell_Å_and_degrees": [8.841, 29.071, 10.258, 90.0, 124.122, 90.0], "fractional_sites": "Sc 0.8838 0.8444 0.5181; N 0.1793 0.9151 0.9291; N 0.1365 0.8534 0.7539; N 0.9008 0.9022 0.6654; C 0.3193 0.9551 0.8079; C 0.1966 0.0028 0.9322; C 0.0371 0.8659 0.0295; C 0.2783 0.9226 0.2067; C 0.3001 0.7860 0.9238; C 0.4272 0.8289 0.7951; C 0.7515 0.9757 0.5380; C 0.6369 0.9278 0.6695; C 0.2824 0.9563 0.9365; C 0.1191 0.9129 0.0371; C 0.3157 0.8335 0.8670; C 0.8056 0.9420 0.6722; C 0.0718 0.8908 0.7829; C 0.8267 0.7839 0.6609; C 0.8410 0.7605 0.5464; C 0.6675 0.8116 0.5804; C 0.6893 0.7734 0.3954; C 0.5833 0.8055 0.4158; C 0.0156 0.8344 0.3590; C 0.8245 0.8389 0.2475; C 0.0830 0.8774 0.4375; C 0.7727 0.8840 0.2598; C 0.9333 0.9079 0.3767; H 0.4024 0.9252 0.8202; H 0.3931 0.9865 0.8147; H 0.1905 0.9539 0.6900; H 0.0762 0.0110 0.8140; H 0.2966 0.0306 0.9651; H 0.1560 0.0039 0.0159; H 0.9279 0.8561 0.9082; H 0.1435 0.8390 0.0780; H 0.9791 0.8666 0.1004; H 0.3914 0.8983 0.2434; H 0.3321 0.9578 0.2231; H 0.2314 0.9182 0.2854; H 0.2276 0.7877 0.9827; H 0.4368 0.7712 0.0070; H 0.2261 0.7620 0.8235; H 0.3573 0.8059 0.6916; H 0.5625 0.8140 0.8812; H 0.4473 0.8624 0.7571; H 0.8729 0.9889 0.5453; H 0.6775 0.0054 0.5432; H 0.6626 0.9588 0.4227; H 0.5365 0.9099 0.5587; H 0.5698 0.9583 0.6794; H 0.6753 0.9047 0.7688; H 0.4168 0.9546 0.0514; H 0.0116 0.9389 0.0053; H 0.3888 0.8567 0.9702; H 0.8977 0.9604 0.7838; H 0.9225 0.7816 0.7880; H 0.9481 0.7363 0.5703; H 0.6187 0.8335 0.6351; H 0.6596 0.7606 0.2838; H 0.4570 0.8217 0.3218; H 0.0970 0.8037 0.3790; H 0.7341 0.8123 0.1667; H 0.2242 0.8853 0.5298; H 0.6344 0.8979 0.1904; H 0.9397 0.9433 0.4134"}, "gas": {"Sc(C13H28N3)(C5H5)2": {"search": "The learned potential OrbMol-v2 relaxed 40 shaken starts, with any groups turned, and no other isomer tried. DFT relaxed the shape that it has in the crystal's start, and the potential's lowest. The second ended lower, by 2.4 kJ/mol. One ring was then turned halfway to its next atom and it was relaxed again, which gained under 0.3 kJ/mol, if anything.", "ligand_atoms_at_bonding_distance": "Sc has 10 C and 2 N", "dipole_D": 2.66, "structure_Å": "Sc -1.192 0.268 -1.003; N 1.858 -0.415 1.598; N -0.409 -0.702 0.827; N 0.923 0.603 -0.436; C 2.719 -2.635 2.392; C 2.606 -2.156 -0.053; C 1.213 1.680 2.723; C 3.122 0.357 3.607; C -1.916 -0.860 2.782; C -1.116 -2.931 1.619; C 2.438 0.919 -2.356; C 2.230 2.708 -0.634; C 2.802 -1.527 1.329; C 2.369 0.757 2.335; C -0.757 -1.490 2.003; C 2.186 1.189 -0.867; C 0.807 -0.171 0.655; C -2.178 2.494 -1.564; C -1.447 2.685 -0.360; C -3.281 1.650 -1.272; C -2.082 1.941 0.662; C -3.215 1.296 0.096; C -1.305 -2.080 -1.886; C -2.484 -1.415 -2.320; C -0.199 -1.477 -2.531; C -2.100 -0.416 -3.253; C -0.691 -0.445 -3.374; H 2.785 -2.238 3.412; H 3.538 -3.359 2.250; H 1.767 -3.180 2.300; H 1.580 -2.539 -0.166; H 3.297 -3.005 -0.166; H 2.802 -1.445 -0.866; H 1.607 2.583 3.213; H 0.619 1.993 1.854; H 0.543 1.166 3.432; H 2.456 -0.174 4.306; H 3.998 -0.275 3.406; H 3.484 1.270 4.105; H -2.817 -0.786 2.152; H -1.660 0.150 3.135; H -2.165 -1.476 3.660; H -2.030 -2.952 1.003; H -1.302 -3.535 2.522; H -0.306 -3.408 1.047; H 2.452 -0.155 -2.587; H 3.402 1.352 -2.665; H 1.646 1.386 -2.963; H 1.482 3.210 -1.267; H 3.221 3.107 -0.902; H 2.027 2.970 0.413; H 3.826 -1.097 1.352; H 3.086 1.335 1.708; H 0.127 -1.516 2.666; H 3.014 0.729 -0.295; H -1.946 2.933 -2.533; H -0.552 3.289 -0.243; H -4.040 1.320 -1.977; H -1.758 1.871 1.696; H -3.918 0.652 0.622; H -1.258 -2.902 -1.178; H -3.502 -1.642 -2.006; H 0.842 -1.755 -2.397; H -2.768 0.263 -3.777; H -0.093 0.203 -4.012"}}}, "run_times": ["r²SCAN single point on a molecule, to choose its spin, in VASP (65 atoms): 87 s on 16 vCPUs (Intel Xeon).", "rev-vdW-DF2 relaxation of a crystal and its cell in VASP, 2 runs (260 atoms): 5,728 to 10,877 s each on 32 vCPUs (AMD EPYC).", "single points on a crystal, up to r²SCAN+rVV10, in VASP (260 atoms): 1,310 s on 32 vCPUs (Intel Xeon).", "single points on a crystal, up to PBE0, in VASP (260 atoms): 7,557 s on 32 vCPUs (Intel Xeon).", "rev-vdW-DF2 single point on a molecule in its crystal's shape, in VASP (65 atoms): 173 s on 16 vCPUs (Intel Xeon).", "a search of a molecule's shapes, with the learned potential OrbMol-v2 (65 atoms): 664 s on 8 vCPUs (AMD EPYC).", "rev-vdW-DF2 relaxation of a molecule in VASP, 3 runs (65 atoms): 1,251 to 5,141 s each on 16 vCPUs (AMD EPYC, Intel Xeon).", "single points on a molecule, up to r²SCAN+rVV10, in VASP (65 atoms): 584 s on 16 vCPUs (AMD EPYC).", "single points on a molecule, up to PBE0, in VASP (65 atoms): 226 s on 16 vCPUs (AMD EPYC)."]}